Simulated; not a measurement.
{"formula": "UIrAl", "space_group": "P-62m", "property": "a calculation that gave no result", "of": {"calculation": "the Boltzmann equation for a magnet"}, "method": {"name": "An attempt at harmonic phonons and their coupling to each spin's electrons by linear response in PBEsol, without spin–orbit coupling, and then at the Boltzmann equation", "program": "dft"}, "notes": ["The remaining notes are on the crystal's structure and ground state.", "A partly filled 5f shell has several states in r²SCAN, and a calculation can end in one that is up to 0.1 eV per atom above the lowest, with another gap and another ranking of the magnetic orders. In our tests, r²SCAN's volumes for metals with moments on uranium ran from 4% too small to 7% too large.", "DFT can miss strong correlation in the 5f bands of uranium, so the real states at the Fermi level may be quite different.", "r²SCAN can give a metal moments that are too large, or that the real one lacks, and can choose the wrong order."], "caution": "The crystal's structure or ground state is in some doubt; see the notes after the results.", "structure": {"cell": {"a": 6.958, "c": 4.073}, "sites": [["U", "3f", 0.4256, 0, 0], ["Ir", "1a", 0, 0, 0], ["Ir", "2d", "1/3", "2/3", 0.5], ["Al", "3g", 0.7665, 0, 0.5]], "relaxed_in": "r²SCAN", "starting_structure": "a calculated one from the Materials Project"}, "ground_state": {"method": "r²SCAN", "program": "dft", "energy_above_hull_meV_per_atom": 0, "magnetic_order": "antiferromagnetic"}, "notes_on_the_results": {"notes": ["No value is given. The calculation needed more memory than a run is given here. For the linear response, the crystal was first relaxed again in PBEsol, where its volume is 4.3% smaller and its cell's proportions change by 2%. The moments within its atoms' spheres are 32% below the ground state's. PBEsol treats the f electrons of U as ordinary band electrons, which is wrong where they are nearly localised.", "The remaining notes are on the crystal's structure and ground state.", "The ground state's moments on uranium are the spins alone, without the orbital moments that spin–orbit coupling brings. The real moments on uranium, and their order, may be quite different, and in many such metals they vanish.", "In its magnetic order, a distortion shifts atoms by up to 0.02 Å, which is averaged out in the structure that is given."]}, "run_times": {"this_calculation": ["PBEsol single point (18 atoms, 32 k-points, spin-polarised): 16 s on 4 vCPUs (AMD EPYC).", "PBEsol single point (18 atoms, 288 k-points, spin-polarised): 20 s on 16 vCPUs (AMD EPYC).", "PBEsol relaxation (18 atoms, 128 k-points, spin-polarised, 8 steps): 85 s on 16 vCPUs (AMD EPYC).", "PBEsol DFPT electron–phonon coupling with its ground state and Boltzmann resistivity, out of memory (18 atoms, 243 k-points, 9-point q-mesh, spin-polarised): 19 h on 60 vCPUs (AMD EPYC).", "Together these used 1127 vCPU-hours."]}}